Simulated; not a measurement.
{"formula": "SrIr2GeSi", "space_group": "P4/nmm", "property": "electric field gradients and quadrupole couplings", "method": {"name": "r²SCAN", "program": "dft", "known_error": "These runs use's own PAW data, which differ from the ground state's."}, "notes": ["The gradients are for atoms at rest. Vzz is the tensor's principal value of largest size. A coupling is the size of eQVzz/h, for the isotope's tabulated quadrupole moment Q (Stone, IAEA, INDC(NDS)-0833, 2021). A site's number counts its element's sites in the structure's order.", "Spin–orbit coupling is left out, which can move the gradients at and beside Ir. In our tests it moved some heavy elements' by next to nothing, and Bi's in Bi₂Se₃ by over half."], "caution": "Some of these results are doubtful; see the notes after them.", "values": {"sites": {"Sr": {"Vzz_1e21_V_per_m2": 3.13, "asymmetry": 0.0, "isotope": "87Sr", "quadrupole_coupling_size_MHz": 23.1, "highest_NQR_line_MHz": 3.85}, "Ir1": {"Vzz_1e21_V_per_m2": 14.4, "asymmetry": 0.0, "Vzz_axis": "along c", "isotope": "191Ir", "quadrupole_coupling_size_MHz": 284, "highest_NQR_line_MHz": 142}, "Ir2": {"Vzz_1e21_V_per_m2": -16.4, "asymmetry": 0.0, "Vzz_axis": "along c (towards a neighbouring Si)", "isotope": "191Ir", "quadrupole_coupling_size_MHz": 324, "highest_NQR_line_MHz": 162}, "Ge": {"Vzz_1e21_V_per_m2": -6.56, "asymmetry": 0.0, "isotope": "73Ge", "quadrupole_coupling_size_MHz": 31.1, "highest_NQR_line_MHz": 5.18}, "Si": {"Vzz_1e21_V_per_m2": -2.2, "asymmetry": 0.0}}}, "structure": {"origin_choice": 2, "cell": {"a": 4.247, "c": 10.03}, "sites": [["Sr", "2c", 0.25, 0.25, 0.2503], ["Ir", "2a", 0.75, 0.25, 0], ["Ir", "2c", 0.25, 0.25, 0.6334], ["Ge", "2b", 0.75, 0.25, 0.5], ["Si", "2c", 0.25, 0.25, 0.8783]], "relaxed_in": "r²SCAN", "starting_structure": "a calculated one from the Open Quantum Materials Database"}, "ground_state": {"method": "r²SCAN", "program": "dft", "energy_above_hull_meV_per_atom": 64, "magnetic_order": "none"}, "notes_on_the_results": {"notes": ["By Löwdin's projections in the DFT code, Ir1's d orbitals hold 8.11 electrons, and dxy + dx²−y² − (dxz + dyz)/2 − dz² is −0.30, with z along the axis of Vzz; Ir2's d orbitals hold 8.15 electrons, and dxy + dx²−y² − (dxz + dyz)/2 − dz² is +0.03, with z along the axis of Vzz. These counts move charge from anions to cations, so they compare only between sites with like neighbours, and to about 0.03 electron. A positive imbalance makes Vzz more positive, but uneven p orbitals, which aren't counted, often outweigh it.", "The gradient at Ir1 and Ir2 is less sure than the known error says.", "At Sr, Ge and Si, a coarser mesh of k-points may change the gradient by up to a quarter, or by 0.04 × 10²¹ V/m² where it is small.", "The remaining notes are on the crystal's structure and ground state.", "The crystal lies 64 meV per atom above another structure of this formula, one from OQMD in space group I4mm."]}, "run_times": {"this_property": ["r²SCAN single point with electric field gradients (10 atoms, 2,250 k-points): 66 s on 4 vCPUs (Intel Xeon).", "r²SCAN single point with electric field gradients on a coarser k-mesh as a check (10 atoms, 1,024 k-points): 48 s on 4 vCPUs (Intel Xeon).", "r²SCAN single point (10 atoms, 486 k-points): 17 s on 4 vCPUs (AMD EPYC).", "Together these used 8.7 vCPU-minutes."]}}